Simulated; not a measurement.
{"formula": "BiTaO4", "space_group": "Pnna", "property": "point defect", "of": {"defect": "N on O's site", "site": ["O", "8e", 0.0849, 0.0977, 0.9123]}, "method": {"name": "HSE06 supercell at one k-point, with the atoms held where r²SCAN left them after a search in PBEsol, and corrected for its size", "program": "VASP 6.6.1, with our DFT code for the band gap and the permittivities, and pydefect 0.10.1 for the correction", "known_error": "Only two deep acceptors' levels were checked, which were 0.06 and 0.13 eV deeper than measured."}, "notes": ["Only the nearest neighbours are listed, so longer bonds may be left out.", "In such a compound of Bi and Ta, HSE06's gap may be too wide as well as too narrow, and the levels' depths err with it.", "The remaining notes are on the crystal's structure and ground state.", "With spin–orbit coupling a gap in r²SCAN is usually too narrow, so it needn't be nearer the real one than the gap without."], "caution": "Some of these results are doubtful; see the notes after them.", "structure": {"cell": {"a": 5.66, "b": 11.801, "c": 4.985}, "sites": [["Bi", "4c", 0.25, 0, 0.2209], ["Ta", "4d", 0.6361, 0.25, 0.25], ["O", "8e", 0.0849, 0.0977, 0.9123], ["O", "8e", 0.1435, 0.6959, 0.0058]], "relaxed_in": "r²SCAN", "starting_structure": "a measured one from the Crystallography Open Database"}, "values": {"host_band_gap_eV": 4.45, "stable_charges": [3, -1], "further_charges_may_be_stable": true, "transition_levels": [{"charges": "+3/-1", "above_valence_band_eV": 1.72, "below_conduction_band_eV": 2.73}]}, "ground_state": {"method": "r²SCAN", "program": "our DFT code", "energy_above_hull_meV_per_atom": 0, "magnetic_order": "none"}, "notes_on_the_results": {"notes": ["Charges from +3 to −1 were calculated, in a supercell of 96 atoms whose images lie 11.3 Å apart. There, at one mean-value k-point, away from Γ, VASP relaxed 18 defect structures with PBEsol, and then, with r²SCAN, the best at each charge that the defect held. A relaxation stops, often at its first step in the second functional, once it is predicted to gain under 4 meV more in the first or 8 meV in the second, and that gain is counted. One that runs out of steps may have up to 50 meV left. The size correction (after Kumagai and Oba) uses a static permittivity of 30 to 112 by axis. Of two sites it is on the one that is lowest at a charge of −1, by 0.36 eV in PBEsol. Its other charges were started only there, and on another site its levels may differ.", "VASP then ran HSE06 on five of the defect's structures and on the perfect cell, with the atoms held. Those are the states that were stable in r²SCAN or might become so, and the hybrid hasn't tested any other charge. The valence-band top is the perfect cell's highest level, moved by r²SCAN's step from its k-point to the true top, and the gap of 4.5 eV is HSE06's by our DFT code. These values leave out spin–orbit coupling, which narrows the ground state's gap by 0.27 eV.", "As the Fermi level rises through the gap, the defect's charge goes from +3 to −1. (+3/−1) lies 1.72 eV above the valence-band top and 2.73 eV below the conduction-band bottom. It takes more than one electron at once (negative U), and there the charge +2 lies 0.23 eV higher, +1 lies 0.09 eV higher and 0 lies 0.25 eV higher.", "Counting from the valence-band top, the study from r²SCAN's energies, in the same gap, has (+3/−1) at 1.64 eV.", "At a charge of −1, it has 1 Ta at 1.95 Å and 2 Bi at 2.11 to 2.20 Å, where O had 1 Ta at 1.99 Å and 2 Bi at 2.14 to 2.32 Å. At a charge of +3, it has 2 O at 1.38 to 1.50 Å, 1 Ta at 2.12 Å and 1 Bi at 2.47 Å, where O had 1 Ta at 1.99 Å and 2 Bi at 2.14 to 2.32 Å (of which 1 Bi is now 4.14 Å away), and lies 1.4 Å off the site, and one Ta atom has moved 0.7 Å away from the defect's site.", "At a charge of +3, HSE06 leaves a force of 0.7 eV/Å, net of any in the perfect cell, on an atom, so that state might gain up to some tenths of an eV by relaxing.", "The remaining notes are on the crystal's structure and ground state.", "Without spin–orbit coupling, a wide gap in r²SCAN of an oxide of Bi is typically within about 10% of the measured edge of absorption."]}, "run_times": {"this_property": ["Our DFT code, r²SCAN single point (24 atoms, 24 k-points): 12 s on 4 vCPUs (AMD EPYC).", "Our DFT code, HSE06 single point with band energies (24 atoms, 18 k-points, bands at 3 k-points): 68 s on 16 vCPUs (AMD EPYC).", "Our DFT code, r²SCAN single point with band energies (24 atoms, 64 k-points, bands at 4 k-points): 22 s on 4 vCPUs (AMD EPYC).", "Our DFT code, r²SCAN DFPT Γ-point phonons, permittivity and Born charges with their ground state (24 atoms, 24 k-points, further k-points of its own for the field's response): 68 s on 16 vCPUs (AMD EPYC).", "Our DFT code, r²SCAN DFPT Γ-point phonons with their ground state (24 atoms, 120 k-points): 2.3 min on 16 vCPUs (AMD EPYC).", "pydefect, finite-size charge corrections, 23 runs: 2 to 4 s each on 4 vCPUs, summing to 54 s.", "Its runs, timed or not, include those on the perfect crystal, and the semilocal search for the defect's structures."]}}